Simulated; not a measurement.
{"formula": "Mn3BrCl7", "space_group": "P3m1", "property": "one free layer's structure and bands, and the energy to peel it off the crystal", "method": {"name": "r²SCAN+U+rVV10 (U = 1.7 eV on Mn)", "program": "dft", "known_error": "Layers with moments or a Hubbard U are all but untested against measurement, and in our tests of r²SCAN+rVV10 on others its exfoliation energies lay within the wide scatter of measurements for three crystals and 35% under the one measurement for a fourth, and of gapless layers only graphene has been compared, whose work function it put 0.3 eV too low."}, "notes": ["The layer is polar, so its work functions are for its lower face and then its upper one, by the heights in its structure.", "The layer's gap and levels depend on the Hubbard U, and on the program: in our tests on three such layers, two programs' gaps differed by 0.03 to 0.5 eV.", "The layer's values leave out spin–orbit coupling.", "The free layer keeps the order of spins that it has within the crystal, and no other was tried.", "The shortest contact between the crystal's layers is Br–Cl.", "The layer was relaxed with about 14 Å of vacuum between its images, keeping its symmetry, and wasn't tested for distortions or unstable vibrations. Its cell is converged to about 0.3% by its stress, with any steps made between relaxations in fixed cells.", "The space group and the ground state are the bulk crystal's, as are the sizes of the errors in the later notes, though their warnings about the method hold for the layer too.", "The remaining notes are on the crystal's structure and ground state.", "r²SCAN+U+rVV10 can choose the wrong magnetic order, or give one to a crystal that really has none."], "caution": "Some of these results are doubtful; see the notes after them.", "structure": {"free_layer": {"layer_group_in_its_standard_setting": "p3m1", "cell": {"a": 7.185, "b": 7.185, "gamma": 120.0}, "columns": ["element", "x", "y", "height_Å", "moment_within_its_sphere_μB"], "atoms": [["Mn", 0.1658, 0.3316, -0.104, 4.08], ["Mn", 0.1658, 0.8342, -0.104, 4.08], ["Mn", 0.6684, 0.8342, -0.104, 4.08], ["Br", 0.3333, 0.6667, 1.638, 0.08], ["Cl", 0.0, 0.0, -1.638, 0.11], ["Cl", 0.0196, 0.5098, -1.375, -0.06], ["Cl", 0.4902, 0.5098, -1.375, -0.06], ["Cl", 0.4902, 0.9804, -1.375, -0.06], ["Cl", 0.3142, 0.1571, 1.183, -0.07], ["Cl", 0.8429, 0.1571, 1.183, -0.07], ["Cl", 0.8429, 0.6858, 1.183, -0.07]], "relaxed_in": "r²SCAN+U+rVV10 (U = 1.7 eV on Mn)"}, "bulk_crystal": {"cell": {"a": 7.165, "c": 5.991}, "sites": [["Mn", "3d", 0.1678, 0.8322, 0], ["Br", "1a", 0, 0, 0.284], ["Cl", "1b", "1/3", "2/3", 0.7454], ["Cl", "3d", 0.4911, 0.5089, 0.2173], ["Cl", "3d", 0.8412, 0.1588, 0.7875]], "relaxed_in": "r²SCAN+U+rVV10 (U = 1.7 eV on Mn)", "starting_structure": "a calculated one from the Alexandria database"}}, "values": {"exfoliation_energy_meV_per_Å2": 10.9, "exfoliation_energy_meV_per_atom": 44, "exfoliation_energy_from_a_better_stacking_meV_per_Å2": 12.4, "layer_band_gap_eV": 0.0, "layer_states_at_fermi_level_per_eV_per_atom": 0.62, "layer_gap_of_one_spin_eV": 4.05, "layer_work_function_eV": [7.07, 7.02], "layer_step_in_vacuum_level_eV": 0.05, "layer_magnetic_order": "ferromagnetic", "layer_net_moment_μB_per_formula_unit": 13.0, "layer_thickness_between_outermost_nuclei_Å": 3.28, "layer_strain_when_freed_percent": 0.3, "layer_spacing_in_the_crystal_Å": 5.99, "shortest_contact_between_layers_Å": 3.6}, "ground_state": {"method": "r²SCAN+U+rVV10", "program": "dft", "energy_above_hull_meV_per_atom": 80, "magnetic_order": "ferromagnetic", "kind_of_order_is_decided_in_this_method": false}, "notes_on_the_results": {"notes": ["By an estimate from runs of rigid layers, the crystal would gain 1.5 meV/Å² by sliding its layers to another stacking.", "The layer is a half-metal, whose Fermi level lies in the gap of one spin.", "Its electrons with a Hubbard U keep the orbitals that they fill in the crystal.", "The remaining notes are on the crystal's structure and ground state.", "The magnetic order is undecided, since the lowest states are too close to rank with confidence.", "The crystal comes out as a metal with its U, which suits insulators: a U favours moments, and an order of charges or orbitals that would open a gap can be missed."]}, "run_times": {"this_property": ["r²SCAN+U+rVV10 single point, 11 runs (11 atoms, spin-polarised): from 39 s to 3.8 min (both of those: 704 k-points) on 16 vCPUs (Intel Xeon), summing to 21 min.", "r²SCAN+U+rVV10 relaxation in a fixed cell, 3 runs (11 atoms, 64 k-points, spin-polarised, cell with vacuum): from 54 s to 2.4 min (both of those: 4 steps) on 16 vCPUs (Intel Xeon), summing to 5.4 min.", "r²SCAN+U+rVV10 single point with band energies, 2 runs (11 atoms, 64 k-points, spin-polarised, cell with vacuum): 84 s (bands at 54 k-points) and 98 s (bands at 77 k-points) on 16 vCPUs (Intel Xeon).", "Together these used 7.8 vCPU-hours."]}}